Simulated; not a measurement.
{"series": "A free film of polar orthorhombic (Pca2₁) HfO2 with (111) faces, in a 1×2 cell, at its crystal's own lattice, with 1 × (O²⁻ added on the polarisation's positive face and O²⁻ taken off on its negative one) in the cell", "what_changes": "the thickness", "about": "These values are gathered from the members' own records, and the series may have further members that aren't given here. A pair of members is compared in the methods that have both. The methods disagree on it if two put it in opposite orders, each by more than any stated margin, and it's otherwise too close to tell if one is within that margin. Signs are counted likewise. A percentage is null where the mean size is within the margin. Agreement between methods doesn't show that they're right.", "quantities": [{"quantity": "the mean surface energy of its two faces, in J/m²", "methods_and_checks": ["Single points, in VASP unless another code is named, on r²SCAN+rVV10 structures that the learned potential PET-MAD searched, at 0 K with static nuclei. One-shot HSE06 is HSE06's energy and levels on r²SCAN+rVV10's orbitals, without self-consistency. It hasn't been checked against measurements. A search with twice the effort, from another seed, found a lower form, by over 0.02 J/m², in 3 of 34 films with an ending or moved ions that keep their phase. The largest gain was 0.09 J/m², or 8% of their mean surface energy. The records give the forms so found, but a film with no such start may have missed as much."], "members": [{"member": "2 layers", "note": "It has left its phase, as it was cut."}, {"member": "3 layers", "r²SCAN+rVV10": 1.656, "r²SCAN": 1.401, "PBEsol": 1.316, "LDA": 1.569, "one-shot HSE06": 1.267, "HSE06": 1.264}, {"member": "4 layers", "r²SCAN+rVV10": 1.683, "r²SCAN": 1.429, "PBEsol": 1.339, "LDA": 1.585, "one-shot HSE06": 1.296}, {"member": "5 layers", "r²SCAN+rVV10": 1.682, "r²SCAN": 1.427, "PBEsol": 1.337, "LDA": 1.583, "one-shot HSE06": 1.294}], "agreement": {"margin": 0.02, "all methods": {"on_each_member's_sign": {"agree": 3, "disagree": 0}, "on_each_pair's_order": {"agree": 0, "disagree": 0, "too_close_to_tell": 3}}, "r²SCAN against r²SCAN+rVV10": {"on_each_member's_sign": {"agree": 3, "disagree": 0}, "on_each_pair's_order": {"agree": 2, "disagree": 0, "too_close_to_tell": 1}, "mean_difference": -0.255, "mean_absolute_difference_as_percent_of_the_mean_size": 15.2, "mean_absolute_difference_in_changes_between_members_as_percent_of_their_mean_size": null}, "PBEsol against r²SCAN+rVV10": {"on_each_member's_sign": {"agree": 3, "disagree": 0}, "on_each_pair's_order": {"agree": 2, "disagree": 0, "too_close_to_tell": 1}, "mean_difference": -0.343, "mean_absolute_difference_as_percent_of_the_mean_size": 20.5, "mean_absolute_difference_in_changes_between_members_as_percent_of_their_mean_size": null}, "LDA against r²SCAN+rVV10": {"on_each_member's_sign": {"agree": 3, "disagree": 0}, "on_each_pair's_order": {"agree": 0, "disagree": 0, "too_close_to_tell": 3}, "mean_difference": -0.0947, "mean_absolute_difference_as_percent_of_the_mean_size": 5.7, "mean_absolute_difference_in_changes_between_members_as_percent_of_their_mean_size": null}, "one-shot HSE06 against r²SCAN+rVV10": {"on_each_member's_sign": {"agree": 3, "disagree": 0}, "on_each_pair's_order": {"agree": 2, "disagree": 0, "too_close_to_tell": 1}, "mean_difference": -0.388, "mean_absolute_difference_as_percent_of_the_mean_size": 23.2, "mean_absolute_difference_in_changes_between_members_as_percent_of_their_mean_size": null}}}, {"quantity": "the film's energy over the compound's usual crystal, in meV per cation", "methods_and_checks": ["Single points, in VASP unless another code is named, on r²SCAN+rVV10 structures that the learned potential PET-MAD searched, at 0 K with static nuclei. One-shot HSE06 is HSE06's energy and levels on r²SCAN+rVV10's orbitals, without self-consistency. It hasn't been checked against measurements. A search with twice the effort, from another seed, found a lower form, by over 0.02 J/m², in 3 of 34 films with an ending or moved ions that keep their phase. The largest gain was 0.09 J/m², or 8% of their mean surface energy. The records give the forms so found, but a film with no such start may have missed as much."], "members": [{"member": "2 layers", "note": "It has left its phase, as it was cut.", "r²SCAN+rVV10": 1063.5, "r²SCAN": 905.9, "PBEsol": 850.8, "LDA": 1010.8, "one-shot HSE06": 810.8, "HSE06": 808.7}, {"member": "3 layers", "r²SCAN+rVV10": 818.6, "r²SCAN": 716.5, "PBEsol": 675.1, "LDA": 781.9, "one-shot HSE06": 664.1, "HSE06": 662.9}, {"member": "4 layers", "r²SCAN+rVV10": 634.4, "r²SCAN": 562.3, "PBEsol": 529.1, "LDA": 604.0, "one-shot HSE06": 525.9}, {"member": "5 layers", "r²SCAN+rVV10": 516.3, "r²SCAN": 461.7, "PBEsol": 434.9, "LDA": 492.4, "one-shot HSE06": 434.6}], "agreement": {"margin": 3.0, "all methods": {"on_each_member's_sign": {"agree": 4, "disagree": 0}, "on_each_pair's_order": {"agree": 6, "disagree": 0}}, "r²SCAN against r²SCAN+rVV10": {"on_each_member's_sign": {"agree": 4, "disagree": 0}, "on_each_pair's_order": {"agree": 6, "disagree": 0}, "mean_difference": -96.6, "mean_absolute_difference_as_percent_of_the_mean_size": 12.7, "mean_absolute_difference_in_changes_between_members_as_percent_of_their_mean_size": 18.6}, "PBEsol against r²SCAN+rVV10": {"on_each_member's_sign": {"agree": 4, "disagree": 0}, "on_each_pair's_order": {"agree": 6, "disagree": 0}, "mean_difference": -136.0, "mean_absolute_difference_as_percent_of_the_mean_size": 17.9, "mean_absolute_difference_in_changes_between_members_as_percent_of_their_mean_size": 23.7}, "LDA against r²SCAN+rVV10": {"on_each_member's_sign": {"agree": 4, "disagree": 0}, "on_each_pair's_order": {"agree": 6, "disagree": 0}, "mean_difference": -35.9, "mean_absolute_difference_as_percent_of_the_mean_size": 4.7, "mean_absolute_difference_in_changes_between_members_as_percent_of_their_mean_size": 5.1}, "one-shot HSE06 against r²SCAN+rVV10": {"on_each_member's_sign": {"agree": 4, "disagree": 0}, "on_each_pair's_order": {"agree": 6, "disagree": 0}, "mean_difference": -149.0, "mean_absolute_difference_as_percent_of_the_mean_size": 19.7, "mean_absolute_difference_in_changes_between_members_as_percent_of_their_mean_size": 30.6}, "HSE06 against r²SCAN+rVV10": {"on_each_member's_sign": {"agree": 2, "disagree": 0}, "on_each_pair's_order": {"agree": 1, "disagree": 0}, "mean_difference": -205.0, "mean_absolute_difference_as_percent_of_the_mean_size": 21.8, "mean_absolute_difference_in_changes_between_members_as_percent_of_their_mean_size": 40.5}}}, {"quantity": "the film's gap, in eV", "methods_and_checks": ["Single points, in VASP unless another code is named, on r²SCAN+rVV10 structures that the learned potential PET-MAD searched, at 0 K with static nuclei. One-shot HSE06 is HSE06's energy and levels on r²SCAN+rVV10's orbitals, without self-consistency. The crystals' ionisation energies in HSE06, one-shot or self-consistent, against 9 from photoemission on oxides and GaN: 7% off on average (our mark is 10%), and 3 are too large in size; the changes between them are 71% off (mark 50%), and 24 of 27 go the right way. This missed our marks. A search with twice the effort, from another seed, found a lower form, by over 0.02 J/m², in 3 of 34 films with an ending or moved ions that keep their phase. The largest gain was 0.09 J/m², or 8% of their mean surface energy. The records give the forms so found, but a film with no such start may have missed as much. One-shot gaps are wider than self-consistent ones by 10% in TiO2, 32% in CeO2, and within 5% of them in our other compounds that had both."], "members": [{"member": "2 layers", "note": "It has left its phase, as it was cut.", "r²SCAN+rVV10": 4.66, "one-shot HSE06": 5.88, "HSE06": 5.76}, {"member": "3 layers", "r²SCAN+rVV10": 4.57, "one-shot HSE06": 5.81, "HSE06": 5.67}, {"member": "4 layers", "r²SCAN+rVV10": 4.34, "one-shot HSE06": 5.57}, {"member": "5 layers", "r²SCAN+rVV10": 4.34, "one-shot HSE06": 5.58}], "agreement": {"margin": 0.05, "all methods": {"on_each_member's_sign": {"agree": 4, "disagree": 0}, "on_each_pair's_order": {"agree": 5, "disagree": 0, "too_close_to_tell": 1}}, "one-shot HSE06 against r²SCAN+rVV10": {"on_each_member's_sign": {"agree": 4, "disagree": 0}, "on_each_pair's_order": {"agree": 5, "disagree": 0, "too_close_to_tell": 1}, "mean_difference": 1.23, "mean_absolute_difference_as_percent_of_the_mean_size": 27.5, "mean_absolute_difference_in_changes_between_members_as_percent_of_their_mean_size": 5.9}, "HSE06 against r²SCAN+rVV10": {"on_each_member's_sign": {"agree": 2, "disagree": 0}, "on_each_pair's_order": {"agree": 1, "disagree": 0}, "mean_difference": 1.1, "mean_absolute_difference_as_percent_of_the_mean_size": 23.8, "mean_absolute_difference_in_changes_between_members_as_percent_of_their_mean_size": 0.0}}}, {"quantity": "the crystal's ionisation energy through the film's faces, as their mean, in eV", "methods_and_checks": ["Single points, in VASP unless another code is named, on r²SCAN+rVV10 structures that the learned potential PET-MAD searched, at 0 K with static nuclei. One-shot HSE06 is HSE06's energy and levels on r²SCAN+rVV10's orbitals, without self-consistency. The crystals' ionisation energies in HSE06, one-shot or self-consistent, against 9 from photoemission on oxides and GaN: 7% off on average (our mark is 10%), and 3 are too large in size; the changes between them are 71% off (mark 50%), and 24 of 27 go the right way. This missed our marks. A search with twice the effort, from another seed, found a lower form, by over 0.02 J/m², in 3 of 34 films with an ending or moved ions that keep their phase. The largest gain was 0.09 J/m², or 8% of their mean surface energy. The records give the forms so found, but a film with no such start may have missed as much. One-shot gaps are wider than self-consistent ones by 10% in TiO2, 32% in CeO2, and within 5% of them in our other compounds that had both."], "members": [{"member": "2 layers", "note": "It has left its phase, as it was cut."}, {"member": "3 layers", "r²SCAN+rVV10": 7.35, "one-shot HSE06": 8.1, "HSE06": 8.07}, {"member": "4 layers", "r²SCAN+rVV10": 7.46, "one-shot HSE06": 8.21}, {"member": "5 layers", "r²SCAN+rVV10": 7.42, "one-shot HSE06": 8.17}], "agreement": {"margin": 0.05, "all methods": {"on_each_member's_sign": {"agree": 3, "disagree": 0}, "on_each_pair's_order": {"agree": 2, "disagree": 0, "too_close_to_tell": 1}}, "one-shot HSE06 against r²SCAN+rVV10": {"on_each_member's_sign": {"agree": 3, "disagree": 0}, "on_each_pair's_order": {"agree": 2, "disagree": 0, "too_close_to_tell": 1}, "mean_difference": 0.75, "mean_absolute_difference_as_percent_of_the_mean_size": 10.1, "mean_absolute_difference_in_changes_between_members_as_percent_of_their_mean_size": 0.0}}}, {"quantity": "the energy of the change from the bare film, in eV for each pair of charges", "methods_and_checks": ["Single points, in VASP unless another code is named, on r²SCAN+rVV10 structures that the learned potential PET-MAD searched, at 0 K with static nuclei. One-shot HSE06 is HSE06's energy and levels on r²SCAN+rVV10's orbitals, without self-consistency. It hasn't been checked against measurements. A search with twice the effort, from another seed, found a lower form, by over 0.02 J/m², in 3 of 34 films with an ending or moved ions that keep their phase. The largest gain was 0.09 J/m², or 8% of their mean surface energy. The records give the forms so found, but a film with no such start may have missed as much."], "members": [{"member": "2 layers", "note": "It has left its phase, as it was cut.", "r²SCAN+rVV10": -1.682, "r²SCAN": -1.774, "PBEsol": -1.743, "LDA": -1.712, "one-shot HSE06": -1.961, "HSE06": -1.953}, {"member": "3 layers", "r²SCAN+rVV10": -0.259, "r²SCAN": -0.292, "PBEsol": -0.327, "LDA": -0.212, "one-shot HSE06": -0.249, "HSE06": -0.237}, {"member": "4 layers", "r²SCAN+rVV10": -0.453, "r²SCAN": -0.41, "PBEsol": -0.529, "LDA": -0.534, "one-shot HSE06": -0.326}, {"member": "5 layers", "r²SCAN+rVV10": -0.912, "r²SCAN": -0.841, "PBEsol": -0.953, "LDA": -0.96, "one-shot HSE06": -0.706}], "agreement": {"margin": 0.03, "all methods": {"on_each_member's_sign": {"agree": 4, "disagree": 0}, "on_each_pair's_order": {"agree": 6, "disagree": 0}}, "r²SCAN against r²SCAN+rVV10": {"on_each_member's_sign": {"agree": 4, "disagree": 0}, "on_each_pair's_order": {"agree": 6, "disagree": 0}, "mean_difference": -0.00275, "mean_absolute_difference_as_percent_of_the_mean_size": 7.2, "mean_absolute_difference_in_changes_between_members_as_percent_of_their_mean_size": 12.0}, "PBEsol against r²SCAN+rVV10": {"on_each_member's_sign": {"agree": 4, "disagree": 0}, "on_each_pair's_order": {"agree": 6, "disagree": 0}, "mean_difference": -0.0615, "mean_absolute_difference_as_percent_of_the_mean_size": 7.4, "mean_absolute_difference_in_changes_between_members_as_percent_of_their_mean_size": 2.4}, "LDA against r²SCAN+rVV10": {"on_each_member's_sign": {"agree": 4, "disagree": 0}, "on_each_pair's_order": {"agree": 6, "disagree": 0}, "mean_difference": -0.028, "mean_absolute_difference_as_percent_of_the_mean_size": 6.2, "mean_absolute_difference_in_changes_between_members_as_percent_of_their_mean_size": 8.5}, "one-shot HSE06 against r²SCAN+rVV10": {"on_each_member's_sign": {"agree": 4, "disagree": 0}, "on_each_pair's_order": {"agree": 6, "disagree": 0}, "mean_difference": 0.016, "mean_absolute_difference_as_percent_of_the_mean_size": 18.8, "mean_absolute_difference_in_changes_between_members_as_percent_of_their_mean_size": 33.2}, "HSE06 against r²SCAN+rVV10": {"on_each_member's_sign": {"agree": 2, "disagree": 0}, "on_each_pair's_order": {"agree": 1, "disagree": 0}, "mean_difference": -0.125, "mean_absolute_difference_as_percent_of_the_mean_size": 15.1, "mean_absolute_difference_in_changes_between_members_as_percent_of_their_mean_size": 20.6}}}, {"quantity": "the mean surface stress, in N/m", "methods_and_checks": ["Single points, in VASP unless another code is named, on r²SCAN+rVV10 structures that the learned potential PET-MAD searched, at 0 K with static nuclei. One-shot HSE06 is HSE06's energy and levels on r²SCAN+rVV10's orbitals, without self-consistency. It hasn't been checked against measurements. A search with twice the effort, from another seed, found a lower form, by over 0.02 J/m², in 3 of 34 films with an ending or moved ions that keep their phase. The largest gain was 0.09 J/m², or 8% of their mean surface energy. The records give the forms so found, but a film with no such start may have missed as much."], "members": [{"member": "2 layers", "note": "It has left its phase, as it was cut."}, {"member": "3 layers", "r²SCAN+rVV10": 3.92}, {"member": "4 layers", "r²SCAN+rVV10": 3.55}, {"member": "5 layers", "r²SCAN+rVV10": 3.61}]}, {"quantity": "the vacuum's level beside the polarisation's negative face, over that beside its positive one, in eV", "methods_and_checks": ["Single points, in VASP unless another code is named, on r²SCAN+rVV10 structures that the learned potential PET-MAD searched, at 0 K with static nuclei. One-shot HSE06 is HSE06's energy and levels on r²SCAN+rVV10's orbitals, without self-consistency. It hasn't been checked against measurements. A search with twice the effort, from another seed, found a lower form, by over 0.02 J/m², in 3 of 34 films with an ending or moved ions that keep their phase. The largest gain was 0.09 J/m², or 8% of their mean surface energy. The records give the forms so found, but a film with no such start may have missed as much."], "members": [{"member": "2 layers", "note": "It has left its phase, as it was cut.", "r²SCAN+rVV10": -0.03, "r²SCAN": -0.03, "PBEsol": -0.03, "LDA": -0.03}, {"member": "3 layers", "r²SCAN+rVV10": -0.18, "r²SCAN": -0.18, "PBEsol": -0.16, "LDA": -0.16}, {"member": "4 layers", "r²SCAN+rVV10": -0.36, "r²SCAN": -0.36, "PBEsol": -0.33, "LDA": -0.32}, {"member": "5 layers", "r²SCAN+rVV10": -0.41, "r²SCAN": -0.41, "PBEsol": -0.37, "LDA": -0.36}], "agreement": {"margin": 0.05, "all methods": {"on_each_member's_sign": {"agree": 3, "disagree": 0, "too_close_to_tell": 1}, "on_each_pair's_order": {"agree": 5, "disagree": 0, "too_close_to_tell": 1}}, "r²SCAN against r²SCAN+rVV10": {"on_each_member's_sign": {"agree": 3, "disagree": 0, "too_close_to_tell": 1}, "on_each_pair's_order": {"agree": 5, "disagree": 0, "too_close_to_tell": 1}, "mean_difference": 0.0, "mean_absolute_difference_as_percent_of_the_mean_size": 0.0, "mean_absolute_difference_in_changes_between_members_as_percent_of_their_mean_size": 0.0}, "PBEsol against r²SCAN+rVV10": {"on_each_member's_sign": {"agree": 3, "disagree": 0, "too_close_to_tell": 1}, "on_each_pair's_order": {"agree": 5, "disagree": 0, "too_close_to_tell": 1}, "mean_difference": 0.0225, "mean_absolute_difference_as_percent_of_the_mean_size": 9.2, "mean_absolute_difference_in_changes_between_members_as_percent_of_their_mean_size": 9.8}, "LDA against r²SCAN+rVV10": {"on_each_member's_sign": {"agree": 3, "disagree": 0, "too_close_to_tell": 1}, "on_each_pair's_order": {"agree": 5, "disagree": 0, "too_close_to_tell": 1}, "mean_difference": 0.0275, "mean_absolute_difference_as_percent_of_the_mean_size": 11.2, "mean_absolute_difference_in_changes_between_members_as_percent_of_their_mean_size": 12.9}}}, {"quantity": "the polar shift in the film's middle, as a percentage of the crystal's", "methods_and_checks": ["Single points, in VASP unless another code is named, on r²SCAN+rVV10 structures that the learned potential PET-MAD searched, at 0 K with static nuclei. One-shot HSE06 is HSE06's energy and levels on r²SCAN+rVV10's orbitals, without self-consistency. It hasn't been checked against measurements. A search with twice the effort, from another seed, found a lower form, by over 0.02 J/m², in 3 of 34 films with an ending or moved ions that keep their phase. The largest gain was 0.09 J/m², or 8% of their mean surface energy. The records give the forms so found, but a film with no such start may have missed as much."], "members": [{"member": "2 layers", "note": "It has left its phase, as it was cut."}, {"member": "3 layers", "r²SCAN+rVV10": 97.0}, {"member": "4 layers", "r²SCAN+rVV10": 106.0}, {"member": "5 layers", "r²SCAN+rVV10": 106.0}]}]}